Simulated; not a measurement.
{"formula": "SrSiO3", "space_group": "P-1", "property": "point defect", "of": {"defect": "Al on Si's site", "site": ["Si", "2i", 0.0445, 0.0179, 0.7044]}, "method": {"name": "r²SCAN supercell at one k-point, searched from several starting structures in PBEsol, corrected for its size, and set against HSE06's band edges", "program": "VASP 6.6.1, with our DFT code for the band edges and the permittivity, and pydefect 0.10.1 for the correction", "known_error": "Twenty-four acceptors' levels were 0.26 eV from measured ones on average, and mostly too deep; formation energies were 0.5 eV off for Schottky and Frenkel pairs, nearly all in halides, and a like calculation of neutral oxygen vacancies was 0.8 eV off."}, "notes": ["Charges from +1 to −1 were calculated, in a supercell of 90 atoms whose images lie 11.0 Å apart. There, at one mean-value k-point, away from Γ, VASP relaxed twelve defect structures with PBEsol, and then, with r²SCAN, the best at each charge that the defect held. A relaxation stops, often at its first step in the second functional, once it is predicted to gain under 4 meV more in the first or 8 meV in the second, and that gain is counted. One that runs out of steps may have up to 50 meV left. The size correction (after Kumagai and Oba) uses a static permittivity of 7.7 to 8.3 by axis. Of three sites it is on the one that is lowest at a charge of −1, by 0.04 and 0.07 eV in PBEsol. Its other charges were started only there, and on another site its levels may differ.", "The remaining notes are on the crystal's structure and ground state.", "A real form can lie above another if it is made at high pressure or temperature. DFT can also misrank two forms, as r²SCAN puts rutile above anatase, and hcp Co above bcc.", "The gap in r²SCAN is typically 20 to 30% too narrow, by our tests."], "caution": "Some of these results are doubtful; see the notes after them.", "values": {"host_band_gap_eV": 6.19, "stable_charges": [1, 0, -1], "transition_levels": [{"charges": "+1/0", "above_valence_band_eV": 0.2, "below_conduction_band_eV": 6.0}, {"charges": "0/-1", "above_valence_band_eV": 1.29, "below_conduction_band_eV": 4.9}], "formation_energy_with_fermi_level_at_valence_band_top_eV": {"+1": 1.99, "0": 2.19, "-1": 3.48}, "formation_energy_with_fermi_level_in_mid_gap_eV": 0.38, "growth_for_these_energies": {"favours_the_defect": "most", "chemical_potentials_from_elements_at_0_K_eV": {"Al": -6.79, "Si": -7.27}, "in_equilibrium_with": ["O₂ gas at 1000 K and 1 bar", "solid Sr₂SiO₄ from the Materials Project", "solid Sr₂Al₂SiO₇ from the Materials Project"]}, "unpaired_electrons": {"+1": 0, "0": 1, "-1": 0}, "capture_of_a_carrier": {"charge_before": 0, "captures": "electron", "zero_phonon_line_eV": 4.9, "relaxation_energy_eV": 1.29, "mean_phonon_energy_meV": 59, "huang_rhys_factor": 21.7, "classical_barrier_to_nonradiative_capture_eV": 2.53, "emission_peak_if_radiative_eV": 3.61, "emission_width_at_300_K_eV": 0.72}}, "structure": {"cell": {"a": 6.944, "b": 6.957, "c": 9.705, "alpha": 69.54, "beta": 83.24, "gamma": 75.49}, "sites": [["Sr", "2i", 0.0789, 0.4124, 0.3373], ["Sr", "2i", 0.2402, 0.251, 0.9976], ["Sr", "2i", 0.4127, 0.7704, 0.349], ["Si", "2i", 0.0445, 0.0179, 0.7044], ["Si", "2i", 0.2691, 0.7698, 0.9786], ["Si", "2i", 0.3849, 0.6636, 0.7071], ["O", "2i", 0.0318, 0.7413, 0.3943], ["O", "2i", 0.1335, 0.6034, 0.0554], ["O", "2i", 0.1363, 0.1009, 0.2611], ["O", "2i", 0.1373, 0.9937, 0.862], ["O", "2i", 0.2342, 0.8939, 0.622], ["O", "2i", 0.2731, 0.4756, 0.7377], ["O", "2i", 0.3822, 0.8371, 0.0824], ["O", "2i", 0.4254, 0.3718, 0.4004], ["O", "2i", 0.4403, 0.6866, 0.8612]], "relaxed_in": "r²SCAN", "starting_structure": "a calculated one from the Materials Project"}, "ground_state": {"method": "r²SCAN", "program": "our DFT code", "energy_above_hull_meV_per_atom": 16, "magnetic_order": "none"}, "notes_on_the_results": {"notes": ["Aligned by the mean electrostatic potential, HSE06's valence-band top lies 0.81 eV below r²SCAN's, and its conduction-band bottom 0.23 eV above r²SCAN's, whose gap is 5.15 eV with the supercell's settings. Unless it is said below, a deep level stays put while those edges move, so its depth changes by that edge's shift.", "At a charge of −1, it has 4 O at 1.72 to 1.79 Å, where Si had 4 O at 1.60 to 1.67 Å. At a charge of 0, with one unpaired electron and 92% of the atoms' spin on two O, it has 4 O at 1.73 to 1.76 Å, where Si had 4 O at 1.60 to 1.67 Å. At a charge of +1, it has 4 O at 1.70 to 1.78 Å, where Si had 4 O at 1.60 to 1.67 Å, and lies 0.4 Å off the site, and two O have formed a bond of 1.57 Å.", "At a charge of 0 the defect can capture an electron from the conduction-band bottom, which frees 4.90 eV. The atoms then move, by 2.8 amu^½ Å in mass-weighted distance, and give 1.29 eV to phonons, so the emission peaks at 3.61 eV. Of that relaxation, 0.42 eV is the correction for the cell's size, mostly for the ions' polarisation beyond it. The motion and its forces are only those within the cell. By the forces that set off that motion, the phonons' mean energy is 59 meV, and so the Huang–Rhys factor is 22. That makes the band 0.65 eV wide at half its height in the cold, and 0.72 eV at 300 K. The two states' parabolas cross 2.5 eV up, which is the classical barrier to capture without light. Any error in HSE06's gap passes into these energies. Stiff modes rule the phonons' mean energy, so the Huang–Rhys factor is a lower bound. In our tests in GaN, this method's emission peaks were 0.15 to 0.9 eV too low.", "O₂ is taken as no richer than at 1000 K and 1 bar, and all else is at 0 K. With the Fermi level less than 2.71 eV below the conduction-band bottom its energy is below zero, so it would form until it had pushed the Fermi level back.", "The level (+1/0) lies inside r²SCAN's own valence band, and would leave the gap if it moved with that edge to HSE06's. By this method, the last hole at a charge of +1 is bound hardly more deeply, if at all, than one that traps itself in the perfect crystal, which gains 0.95 eV with its self-interaction avoided. So it may belong or pass to the host, and that charge may not be stable. This Al has no valence electron left to give once the defect's charge is −1, so at +1 the further holes are on the host's atoms. Only the nearest neighbours are listed, so longer bonds may be left out. HSE06 often makes so wide a gap too narrow, by a few tenths of an eV or, in the widest, by over 2 eV, so levels may lie further from one edge or both than is given, and one just inside the true gap may be missed. The edges' error also passes into the formation energies of charged states, and of those with a shallow or localised carrier.", "The remaining notes are on the crystal's structure and ground state.", "The crystal lies 16 meV per atom above another structure of this formula, a measured one (COD 2006166) in space group C2/c."]}, "run_times": {"this_property": ["Our DFT code, r²SCAN single point (30 atoms, 24 k-points): 8 s on 16 vCPUs (AMD EPYC).", "Our DFT code, HSE06 single point with band energies (30 atoms, 18 k-points, bands at 3 k-points): 2.3 min on 16 vCPUs (AMD EPYC).", "Our DFT code, r²SCAN single point with band energies (30 atoms, 60 k-points, bands at 4 k-points): 12 s on 16 vCPUs (AMD EPYC).", "Our DFT code, r²SCAN DFPT Γ-point phonons, permittivity and Born charges with their ground state (30 atoms, 24 k-points, further k-points of its own for the field's response): 94 s on 16 vCPUs (AMD EPYC).", "pydefect, finite-size charge corrections, 13 runs: 2 to 3 s each on 4 vCPUs, summing to 31 s.", "Its runs, timed or not, include those on the perfect crystal, and any on an element, but not those behind its hull of competing phases."]}}